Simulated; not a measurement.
{"formula": "Rb3Mg2MnCl9", "space_group": "P-3m1", "property": "altermagnetism and spin splitting", "method": {"name": "r²SCAN+U+rVV10 (U = 1.7 eV on Mn)", "program": "dft", "known_error": "Its classing of a given order agreed with a second analysis for all 137 antiferromagnets in our tests, so it is as sure as the calculated order and structure."}, "notes": ["These values belong to the calculated collinear order, which may well not be the real one, and another order would have others.", "The remaining notes are on the crystal's structure and ground state.", "In our tests on five chlorides and bromides, the gap in r²SCAN with a U was up to 1.5 eV too narrow.", "r²SCAN+U+rVV10 can choose the wrong magnetic order, or give one to a crystal that really has none."], "structure": {"cell": {"a": 7.059, "c": 8.645}, "sites": [["Rb", "1a", 0, 0, 0], ["Rb", "2d", "1/3", "2/3", 0.3341], ["Mg", "2d", "1/3", "2/3", 0.8354], ["Mn", "1b", 0, 0, 0.5], ["Cl", "3e", 0.5, 0, 0], ["Cl", "6i", 0.1678, 0.8322, 0.6684]], "relaxed_in": "r²SCAN+U+rVV10 (U = 1.7 eV on Mn)", "starting_structure": "a calculated one from the Alexandria database"}, "values": {"is_altermagnet": false, "largest_spin_moment_within_a_sphere_μB": 4.48}, "ground_state": {"method": "r²SCAN+U+rVV10", "program": "dft", "energy_above_hull_meV_per_atom": 2, "magnetic_order": "antiferromagnetic"}, "notes_on_the_results": {"notes": ["In the calculated order, spins are opposed in 2/3 of the Mn–Mn pairs at 7.06 Å and in all at 8.65 Å. The real crystal's pattern can be another.", "It isn't an altermagnet, since a translation takes one spin's atoms to the other's, which makes the two spins' bands the same at every k-point. None of the orders that were searched is one.", "The remaining notes are on the crystal's structure and ground state.", "The spins lie 7.1 Å or more apart and hardly couple, so they would be paramagnetic at all but the lowest temperatures."]}}